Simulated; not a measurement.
{"formula": "Mo3Al", "space_group": "Pm-3n", "property": "relaxed structure and ground state", "method": {"name": "PBE+D3", "program": "dft", "in_general": "The crystal is relaxed with density functional theory in a plane-wave PAW code, using PBE+D3, with spin. That is PBE, a GGA functional, with the D3(BJ) correction for dispersion forces. DFT starts from a learned potential's guess (PET-MAD or PET-OMat) where that lies near the starting structure, and from the starting structure too where the guess goes far. A few collinear magnetic orders are tried wherever a moment survives, and the relaxation keeps the starting symmetry unless such an order lowers it. All this is at 0 K, for perfectly ordered crystals, without zero-point energy, spin–orbit coupling or a Hubbard U."}, "structure": {"cell": {"a": 4.915}, "sites": [["Mo", "6c", 0.25, 0, 0.5], ["Al", "2a", 0, 0, 0]], "relaxed_in": "PBE+D3", "starting_structure": "a calculated one from the Materials Project", "before_relaxation": {"space_group": "Pm-3n", "cell": {"a": 4.951}, "sites": [["Mo", "6c", 0.25, 0, 0.5], ["Al", "2a", 0, 0, 0]]}}, "values": {"volume_Å3_per_atom": 14.85, "density_g_per_cm3": 8.8, "formation_energy_eV_per_atom": -0.249, "band_gap_eV": 0.0, "magnetic_order": "none"}, "notes_on_the_results": {"notes": ["Relaxed Mo₃Al: space group Pm-3n, 8 atoms in the primitive cell, 14.85 Å³ per atom, 8.80 g/cm³", "Neighbours: Mo has 10 Mo (2 at 2.46 and 8 at 3.01 Å) and 4 Al at 2.75 Å. Al has 12 Mo at 2.75 Å [icosahedron].", "Formation energy: −0.249 eV per atom, from bcc Mo (space group Im-3m) and fcc Al (space group Fm-3m).", "Magnetism: no moments. No lower state came from starting with parallel spins.", "Band gap (PBE+D3): none, so it is a metal. The density of states at the Fermi level, averaged over about 0.1 eV, is 0.41 per eV per atom."]}, "run_times": {"this_calculation": ["PBE+D3 single point, 5 runs (8 atoms): from 6 s (256 k-points, light settings) to 11 s (686 k-points) on 4 vCPUs (Intel Xeon), summing to 41 s.", "PBE+D3 relaxation (8 atoms, 500 k-points, 5 steps): 15 s on 4 vCPUs (Intel Xeon).", "PBE+D3 single point with band energies (8 atoms, 500 k-points, bands at 85 k-points): 14 s on 4 vCPUs (Intel Xeon).", "s-dftd3, D3 dispersion energies at several volumes (8 atoms): 2 s on 4 vCPUs (AMD EPYC).", "Together these used 4.8 vCPU-minutes."]}}